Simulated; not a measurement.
{"material": "amorphous Sc₀.₉Ta₀.₁O₁.₃₇N₀.₁₅ on monolayer WSe₂", "family": "amorphous insulators on monolayer channels", "design": {"channel": "WSe2", "host": "Sc", "guest": "Ta", "share": 0.1, "nitrogen": 0.1}, "what": "one periodic stack of amorphous Sc₀.₉Ta₀.₁O₁.₃₇N₀.₁₅ and monolayer WSe₂, with two interfaces", "formula": "Sc45Ta5W12H8N8O72Se24", "method": "A stack is periodic, with one perfect trigonal prismatic sheet of 12 formula units between the two faces of a film of the insulator. The film was melted and quenched alone by the learned potential PET-MAD, with every mass set to 25 u, and four hydrogens on each face, which extra anions balance (two H₂O in an oxide). Restraints kept it within 21 Å, the anions apart, and each hydrogen on an anion near its face. That potential, with D3's dispersion, laid the sheet on the film and set the stack's height. Then r²SCAN+rVV10 relaxed its atoms for up to about eight steps at Γ, and r²SCAN at one other k-point lined up the sheet and the film's middle by the potentials at their atoms. The insulator's edges are medians over 6 cells of the glass alone, which PET-MAD quenched and r²SCAN relaxed. They are from PBE0 with 1/ε∞ of exact exchange, in one snapshot of PET-MAD's zero-point and 300 K vibrations. The sheet is cut from the 2H crystal, as r²SCAN+rVV10 relaxes that. Its edges are the free sheet's in HSE06, each moved as spin–orbit coupling moves r²SCAN's. The code is our DFT code, but for the crystal, the spin–orbit shifts and the glass's ε∞, which are VASP's.", "check_against_measurements": {"summary": "This method failed its check, against 20 barriers for holes by photoemission on MoS₂ and WS₂ of one or more layers. A change of insulator was 1.31 eV off (root mean square), where 0.5 was allowed and predicting no change gives 1.28. The values were 1.0 eV off, and the worst, one each of TiO₂ and ZnO, 2.5 eV. Three changes of channel on silica were 0.95 eV off, against 0.57. Six conduction edges by internal photoemission were from 0.4 eV too low to 1.4 eV too high. These figures are from before hydrogen was tethered to the anions in the melt. The channel's gap, which the barrier for electrons subtracts, is unchecked, as are the density, the permittivity and the bonds.", "properties": {}}, "caveats": ["The barriers rest on the dipoles of the film's faces, which the potential and the assumed amount of hydrogen set, and the standard errors leave that out. The potential feels no long-range field, and nothing keeps a film unpolarised. So a stack's barriers are for the film's middle, between faces whose own can differ by 2 eV. An insulator that is grown on a sheet may meet it quite differently, and its screening of the sheet's gap isn't included.", "A stack has a gap if r²SCAN gives it over 0.3 eV at its one k-point. The others are averaged in, and the mean is unsound if they are the majority.", "By our own rule, a cell is partly crystallised if its cations' strongest Bragg peak is over half a perfect crystal's. Glassy ones have 0.15 to 0.4 of it, and some lie between.", "The hybrid's gaps of these glasses can miss those of real films by about 2 eV either way. Silica's is 9.9 eV against a measured 8.9 (Afanas'ev and Stesmans, 2000).", "The quick quench leaves defects in some films, such as molecules of water, or silicon with under four anions."], "this_stack": {"electron_barrier_ev": 1.581, "hole_barrier_ev": 1.498, "r2scan_gap_at_one_k_point_ev": 2.183}, "mean_of_all_stacks": {"electron_barrier_ev": 1.68, "hole_barrier_ev": 1.401, "percent_with_a_gap": 100.0}, "partly_crystallised": false, "strongest_bragg_peak_of_the_cations": 0.241, "closest_pair_across_without_hydrogen": {"atoms": "Se–O", "angstrom": 2.88}, "hydrogens_on_no_anion": 0, "oxygens_with_two_or_more_hydrogens": 0, "quench_ps": 14.4, "structure_from_learned_potential": {"lattice_angstrom": [[11.424, 0.0, 0.0], [-5.712, 9.894, 0.0], [0.0, 0.0, 22.606]], "sites_fractional": [["W", 0.188, 0.6939, 0.0868], ["Se", 0.8545, 0.3582, 0.0143], ["Se", 0.853, 0.3598, 0.1606], ["W", 0.3531, 0.0244, 0.087], ["Se", 0.0212, 0.693, 0.0135], ["Se", 0.0203, 0.6917, 0.1608], ["W", 0.1865, 0.1894, 0.0873], ["Se", 0.8558, 0.8604, 0.0141], ["Se", 0.8536, 0.8578, 0.161], ["W", 0.355, 0.5257, 0.0865], ["Se", 0.0199, 0.193, 0.0156], ["Se", 0.0204, 0.1917, 0.161], ["W", 0.5201, 0.8592, 0.0865], ["Se", 0.1868, 0.5252, 0.0137], ["Se", 0.19, 0.5284, 0.16], ["W", 0.5203, 0.357, 0.086], ["Se", 0.1868, 0.0244, 0.0132], ["Se", 0.1874, 0.0246, 0.1615], ["W", 0.6881, 0.6929, 0.0865], ["Se", 0.3523, 0.3569, 0.013], ["Se", 0.354, 0.3556, 0.1588], ["W", 0.8529, 0.0245, 0.0879], ["Se", 0.5211, 0.6922, 0.0126], ["Se", 0.5225, 0.6939, 0.1591], ["W", 0.6865, 0.1914, 0.0874], ["Se", 0.3539, 0.8588, 0.0127], ["Se", 0.3535, 0.8583, 0.1608], ["W", 0.8547, 0.5261, 0.0867], ["Se", 0.5206, 0.1905, 0.013], ["Se", 0.5198, 0.1916, 0.1604], ["W", 0.0215, 0.8594, 0.0876], ["Se", 0.6877, 0.5256, 0.0134], ["Se", 0.6866, 0.5249, 0.1599], ["W", 0.0208, 0.36, 0.0883], ["Se", 0.6882, 0.026, 0.0133], ["Se", 0.6858, 0.0248, 0.1607], ["O", 0.0307, 0.1267, 0.3996], ["Sc", 0.677, 0.3099, 0.6798], ["Sc", 0.6667, 0.8417, 0.5362], ["O", 0.7066, 0.47, 0.5603], ["O", 0.3956, 0.418, 0.4649], ["Sc", 0.1531, 0.1068, 0.7495], ["Sc", 0.9965, 0.7015, 0.3817], ["O", 0.1364, 0.7212, 0.6763], ["O", 0.4725, 0.2101, 0.6509], ["Sc", 0.1836, 0.2383, 0.4612], ["Sc", 0.0429, 0.0909, 0.5916], ["Sc", 0.5125, 0.9131, 0.7293], ["Ta", 0.5664, 0.066, 0.4625], ["O", 0.9802, 0.7476, 0.5701], ["Sc", 0.052, 0.2749, 0.8311], ["O", 0.3751, 0.5041, 0.2678], ["O", 0.8408, 0.5892, 0.8018], ["Sc", 0.0674, 0.6493, 0.523], ["Sc", 0.8201, 0.8925, 0.6869], ["Sc", 0.871, 0.1334, 0.4366], ["Sc", 0.7866, 0.1472, 0.7588], ["O", 0.3403, 0.1916, 0.7862], ["O", 0.5502, 0.6008, 0.7485], ["O", 0.8677, 0.5153, 0.9101], ["N", 0.2222, 0.4005, 0.3647], ["O", 0.4291, 0.9326, 0.6513], ["Sc", 0.5997, 0.5187, 0.5044], ["O", 0.739, 0.711, 0.5372], ["O", 0.0727, 0.93, 0.8013], ["N", 0.7092, 0.6873, 0.6574], ["O", 0.0318, 0.2908, 0.4806], ["O", 0.7136, 0.2115, 0.2816], ["O", 0.82, 0.9861, 0.5855], ["O", 0.4926, 0.6736, 0.4763], ["N", 0.9618, 0.4743, 0.5774], ["Sc", 0.7927, 0.1367, 0.6246], ["O", 0.9903, 0.9273, 0.6475], ["O", 0.2076, 0.3187, 0.7747], ["O", 0.5675, 0.518, 0.8494], ["O", 0.3807, 0.6901, 0.3497], ["O", 0.5726, 0.1438, 0.3826], ["O", 0.9488, 0.089, 0.7657], ["O", 0.0129, 0.1081, 0.8812], ["Sc", 0.3089, 0.7273, 0.6375], ["Sc", 0.9113, 0.9285, 0.8285], ["N", 0.4636, 0.1376, 0.4947], ["O", 0.4466, 0.9571, 0.3008], ["Sc", 0.7964, 0.3761, 0.5193], ["O", 0.2687, 0.0479, 0.5801], ["O", 0.4622, 0.7118, 0.5859], ["O", 0.2529, 0.7968, 0.558], ["Sc", 0.3568, 0.5146, 0.5385], ["Ta", 0.6484, 0.0517, 0.3246], ["Sc", 0.0735, 0.4555, 0.4236], ["Sc", 0.1165, 0.0149, 0.3539], ["O", 0.6612, 0.9914, 0.4045], ["O", 0.7129, 0.9923, 0.6903], ["Sc", 0.418, 0.1091, 0.7369], ["Sc", 0.2221, 0.5333, 0.3039], ["O", 0.2236, 0.991, 0.7057], ["Sc", 0.2383, 0.593, 0.7924], ["O", 0.6398, 0.9294, 0.8071], ["O", 0.6061, 0.1346, 0.7366], ["O", 0.377, 0.8899, 0.4395], ["Sc", 0.4292, 0.5599, 0.3951], ["N", 0.828, 0.5386, 0.6752], ["Sc", 0.1669, 0.8341, 0.7664], ["O", 0.8096, 0.6501, 0.4386], ["O", 0.6383, 0.3997, 0.4431], ["O", 0.2285, 0.5086, 0.6178], ["Sc", 0.3288, 0.3208, 0.3027], ["O", 0.7519, 0.1931, 0.4843], ["Sc", 0.6072, 0.7129, 0.8238], ["Sc", 0.2409, 0.994, 0.4926], ["Ta", 0.6942, 0.5361, 0.3781], ["O", 0.8293, 0.0637, 0.3229], ["Sc", 0.4336, 0.3966, 0.7786], ["O", 0.3724, 0.4128, 0.6839], ["Sc", 0.3536, 0.2801, 0.6175], ["O", 0.4125, 0.6677, 0.8468], ["N", 0.8285, 0.5382, 0.3303], ["O", 0.8461, 0.2908, 0.6924], ["Sc", 0.9927, 0.5051, 0.6704], ["Ta", 0.807, 0.6308, 0.6066], ["O", 0.9484, 0.5126, 0.4599], ["Sc", 0.3001, 0.8113, 0.3603], ["Sc", 0.754, 0.5873, 0.8818], ["O", 0.5556, 0.9456, 0.5269], ["O", 0.1742, 0.1829, 0.6629], ["O", 0.2612, 0.1226, 0.4208], ["O", 0.1619, 0.865, 0.3418], ["O", 0.997, 0.2381, 0.6199], ["O", 0.1216, 0.6116, 0.3606], ["Sc", 0.4701, 0.0765, 0.5912], ["Sc", 0.7597, 0.8713, 0.3692], ["O", 0.1465, 0.157, 0.2923], ["O", 0.1288, 0.4634, 0.8568], ["N", 0.5984, 0.394, 0.7397], ["Ta", 0.7241, 0.5794, 0.7375], ["O", 0.0737, 0.0283, 0.5086], ["O", 0.7976, 0.9183, 0.4615], ["O", 0.0846, 0.8057, 0.4619], ["Sc", 0.0266, 0.2282, 0.3232], ["Sc", 0.1716, 0.3576, 0.6872], ["Sc", 0.4923, 0.6066, 0.6624], ["Sc", 0.8727, 0.3862, 0.3084], ["O", 0.4856, 0.4786, 0.5807], ["Sc", 0.957, 0.4954, 0.8434], ["Sc", 0.0766, 0.3869, 0.5607], ["O", 0.3668, 0.9224, 0.7758], ["O", 0.1069, 0.4714, 0.7285], ["O", 0.6767, 0.2105, 0.5964], ["O", 0.7854, 0.7963, 0.7647], ["Sc", 0.1433, 0.8858, 0.6313], ["O", 0.6144, 0.867, 0.2993], ["O", 0.2092, 0.5671, 0.496], ["O", 0.7719, 0.7735, 0.8797], ["N", 0.8658, 0.2779, 0.8288], ["O", 0.3972, 0.1775, 0.3109], ["O", 0.4004, 0.7069, 0.7115], ["O", 0.4961, 0.4121, 0.3571], ["O", 0.1208, 0.6673, 0.8092], ["O", 0.6332, 0.6683, 0.3662], ["O", 0.914, 0.2991, 0.3787], ["Sc", 0.9171, 0.835, 0.4831], ["O", 0.9315, 0.8579, 0.3712], ["O", 0.0359, 0.3891, 0.2753], ["Sc", 0.3813, 0.7674, 0.5035], ["O", 0.2186, 0.2939, 0.552], ["Sc", 0.4652, 0.2386, 0.4065], ["H", 0.442, 0.5635, 0.2394], ["H", 0.4843, 0.2152, 0.2916], ["H", 0.4154, 0.0232, 0.2991], ["H", 0.5225, 0.7928, 0.3089], ["H", 0.3769, 0.6224, 0.884], ["H", 0.8122, 0.2367, 0.867], ["H", 0.592, 0.9408, 0.8398], ["H", 0.0406, 0.1087, 0.9215]]}, "structure_after_r2scan": {"lattice_angstrom": [[11.424, 0.0, 0.0], [-5.712, 9.894, 0.0], [0.0, 0.0, 22.606]], "sites_fractional": [["W", 0.1997, 0.7015, 0.0875], ["Se", 0.8674, 0.3672, 0.0144], ["Se", 0.8652, 0.3684, 0.162], ["W", 0.366, 0.0336, 0.0872], ["Se", 0.0328, 0.701, 0.0137], ["Se", 0.033, 0.6998, 0.1622], ["W", 0.1984, 0.198, 0.0881], ["Se", 0.8677, 0.8691, 0.0148], ["Se", 0.8663, 0.8668, 0.163], ["W", 0.3668, 0.5331, 0.0879], ["Se", 0.032, 0.202, 0.0162], ["Se", 0.0328, 0.2007, 0.1627], ["W", 0.5325, 0.8672, 0.0875], ["Se", 0.1994, 0.5334, 0.0143], ["Se", 0.2019, 0.5368, 0.1617], ["W", 0.5329, 0.3655, 0.0867], ["Se", 0.198, 0.0324, 0.0136], ["Se", 0.2003, 0.0327, 0.1623], ["W", 0.7002, 0.7018, 0.088], ["Se", 0.3645, 0.3653, 0.0136], ["Se", 0.3667, 0.3627, 0.1603], ["W", 0.8656, 0.0335, 0.0892], ["Se", 0.5329, 0.7001, 0.0137], ["Se", 0.5338, 0.7015, 0.1612], ["W", 0.6999, 0.2006, 0.0881], ["Se", 0.3661, 0.8669, 0.0132], ["Se", 0.3658, 0.8673, 0.1612], ["W", 0.8671, 0.5343, 0.0875], ["Se", 0.5339, 0.1996, 0.0131], ["Se", 0.5325, 0.1999, 0.1613], ["W", 0.0331, 0.8669, 0.0886], ["Se", 0.7003, 0.5353, 0.0143], ["Se", 0.6988, 0.5331, 0.1612], ["W", 0.0328, 0.3685, 0.0894], ["Se", 0.7007, 0.0341, 0.0141], ["Se", 0.6979, 0.0333, 0.1621], ["O", 0.0212, 0.1203, 0.3995], ["Sc", 0.6727, 0.309, 0.6786], ["Sc", 0.6622, 0.8414, 0.5357], ["O", 0.7092, 0.4748, 0.5614], ["O", 0.399, 0.4213, 0.4651], ["Sc", 0.1474, 0.101, 0.7482], ["Sc", 0.993, 0.6977, 0.3823], ["O", 0.1341, 0.7192, 0.6765], ["O", 0.4685, 0.2062, 0.6498], ["Sc", 0.1866, 0.2501, 0.4559], ["Sc", 0.0396, 0.0896, 0.5894], ["Sc", 0.5101, 0.9108, 0.7278], ["Ta", 0.5621, 0.0627, 0.4604], ["O", 0.9787, 0.7458, 0.5705], ["Sc", 0.0514, 0.2758, 0.8323], ["O", 0.3684, 0.4982, 0.27], ["O", 0.8357, 0.5822, 0.8024], ["Sc", 0.0633, 0.6475, 0.5235], ["Sc", 0.8216, 0.8966, 0.6931], ["Sc", 0.8679, 0.1275, 0.4427], ["Sc", 0.7834, 0.1452, 0.757], ["O", 0.3358, 0.1868, 0.7842], ["O", 0.5444, 0.5965, 0.7493], ["O", 0.8671, 0.5128, 0.9107], ["N", 0.2163, 0.3942, 0.37], ["O", 0.4259, 0.9306, 0.6507], ["Sc", 0.6018, 0.5184, 0.5046], ["O", 0.7364, 0.7119, 0.5375], ["O", 0.0684, 0.9258, 0.8011], ["N", 0.705, 0.6919, 0.6584], ["O", 0.0287, 0.2889, 0.4816], ["O", 0.7124, 0.2126, 0.2803], ["O", 0.8224, 0.9984, 0.5772], ["O", 0.49, 0.6754, 0.476], ["N", 0.9605, 0.4703, 0.5782], ["Sc", 0.7926, 0.1389, 0.6222], ["O", 0.9823, 0.9225, 0.6463], ["O", 0.1983, 0.3087, 0.7737], ["O", 0.5641, 0.5133, 0.8491], ["O", 0.3756, 0.6857, 0.3492], ["O", 0.5708, 0.1426, 0.3812], ["O", 0.9389, 0.0722, 0.762], ["O", 0.0052, 0.1045, 0.8807], ["Sc", 0.3053, 0.724, 0.6372], ["Sc", 0.907, 0.9228, 0.8299], ["N", 0.4592, 0.1337, 0.4928], ["O", 0.444, 0.9568, 0.3005], ["Sc", 0.792, 0.3735, 0.5213], ["O", 0.2648, 0.0453, 0.5793], ["O", 0.4604, 0.712, 0.5855], ["O", 0.2494, 0.7935, 0.5583], ["Sc", 0.3582, 0.5158, 0.5387], ["Ta", 0.647, 0.0508, 0.3221], ["Sc", 0.0663, 0.4509, 0.425], ["Sc", 0.1107, 0.0109, 0.3548], ["O", 0.6677, 0.9969, 0.4016], ["O", 0.7112, 0.9919, 0.6871], ["Sc", 0.4138, 0.1045, 0.735], ["Sc", 0.2151, 0.5255, 0.3067], ["O", 0.2183, 0.9863, 0.7048], ["Sc", 0.2379, 0.5946, 0.7913], ["O", 0.6399, 0.927, 0.8048], ["O", 0.6035, 0.132, 0.7357], ["O", 0.3788, 0.8861, 0.437], ["Sc", 0.4286, 0.5616, 0.3957], ["N", 0.8253, 0.5408, 0.6755], ["Sc", 0.1632, 0.8309, 0.7658], ["O", 0.8047, 0.6452, 0.4394], ["O", 0.6347, 0.3973, 0.4429], ["O", 0.232, 0.5074, 0.6178], ["Sc", 0.3251, 0.316, 0.3041], ["O", 0.7465, 0.1913, 0.4842], ["Sc", 0.6023, 0.7066, 0.8254], ["Sc", 0.2327, 0.9951, 0.4918], ["Ta", 0.6901, 0.5339, 0.3778], ["O", 0.8246, 0.0567, 0.3145], ["Sc", 0.4281, 0.3911, 0.778], ["O", 0.3683, 0.4088, 0.6846], ["Sc", 0.3511, 0.2791, 0.6174], ["O", 0.4105, 0.6689, 0.8474], ["N", 0.8245, 0.5362, 0.3304], ["O", 0.8426, 0.29, 0.6914], ["Sc", 0.9873, 0.5031, 0.6713], ["Ta", 0.8045, 0.6385, 0.6082], ["O", 0.9438, 0.5107, 0.4607], ["Sc", 0.2971, 0.8093, 0.3585], ["Sc", 0.75, 0.5808, 0.8823], ["O", 0.5512, 0.9445, 0.5262], ["O", 0.1711, 0.1788, 0.6615], ["O", 0.2582, 0.1264, 0.419], ["O", 0.1575, 0.8616, 0.3425], ["O", 0.9983, 0.2392, 0.621], ["O", 0.1154, 0.6059, 0.3608], ["Sc", 0.4663, 0.0727, 0.5893], ["Sc", 0.7571, 0.8722, 0.3668], ["O", 0.1433, 0.1544, 0.2935], ["O", 0.1303, 0.4633, 0.8566], ["N", 0.5937, 0.3914, 0.7387], ["Ta", 0.7204, 0.5769, 0.7382], ["O", 0.0672, 0.0236, 0.5071], ["O", 0.7896, 0.9118, 0.4598], ["O", 0.0822, 0.8039, 0.4618], ["Sc", 0.0159, 0.2191, 0.3233], ["Sc", 0.1677, 0.3534, 0.6868], ["Sc", 0.489, 0.604, 0.6631], ["Sc", 0.8704, 0.383, 0.3101], ["O", 0.4853, 0.478, 0.5815], ["Sc", 0.9558, 0.4931, 0.8432], ["Sc", 0.0792, 0.3876, 0.5612], ["O", 0.3639, 0.919, 0.7743], ["O", 0.1054, 0.4695, 0.7285], ["O", 0.6737, 0.2114, 0.5951], ["O", 0.7802, 0.7868, 0.7674], ["Sc", 0.1398, 0.8828, 0.6305], ["O", 0.6071, 0.863, 0.298], ["O", 0.2056, 0.5636, 0.4964], ["O", 0.7683, 0.7672, 0.8815], ["N", 0.8658, 0.2764, 0.8273], ["O", 0.3965, 0.1759, 0.3096], ["O", 0.3968, 0.7045, 0.7116], ["O", 0.4935, 0.4101, 0.3567], ["O", 0.1178, 0.6646, 0.8085], ["O", 0.6312, 0.6678, 0.3657], ["O", 0.9077, 0.2907, 0.3792], ["Sc", 0.9109, 0.8324, 0.481], ["O", 0.9268, 0.8538, 0.3732], ["O", 0.0323, 0.3833, 0.2758], ["Sc", 0.3768, 0.7654, 0.503], ["O", 0.2185, 0.2943, 0.5498], ["Sc", 0.4637, 0.2358, 0.4059], ["H", 0.4482, 0.5686, 0.2509], ["H", 0.4844, 0.2144, 0.2909], ["H", 0.4139, 0.0242, 0.2996], ["H", 0.5153, 0.7903, 0.3087], ["H", 0.3709, 0.6244, 0.8844], ["H", 0.8058, 0.2351, 0.8639], ["H", 0.5922, 0.939, 0.8375], ["H", 0.031, 0.1031, 0.9211]]}, "definitions": "The barrier for holes is the channel's valence edge less the insulator's, and that for electrons is the insulator's conduction edge less the channel's. By our own rule, the glass's valence edge passes over one filled level for every 20 anions, which in oxides usually puts it 0.2 to 0.7 eV under the highest, and with nitrogen can put it further. Its conduction edge passes over up to as many empty levels that are spread over fewer than ten atoms.", "run_times": ["r²SCAN and HSE06 on the channel in our DFT code, 2 runs (3 to 12 atoms): 24 to 45 s each on 16 vCPUs (AMD EPYC, Intel Xeon).", "melt, quench and vibrations of the glass with PET-MAD, 6 runs (106 atoms): 2,129 to 2,845 s each on 4 vCPUs (AMD EPYC).", "r²SCAN relaxation of the glass in our DFT code, 6 runs (106 atoms): 129 to 452 s each on 16 vCPUs (AMD EPYC).", "levels of the glass in our DFT code, once with HSE06 and twice with dielectric-dependent PBE0, 6 runs (106 atoms): 219 to 296 s each on 16 vCPUs (AMD EPYC).", "melt and quench of the film with PET-MAD, 16 runs (138 atoms): 1,621 to 3,573 s each on 4 vCPUs (AMD EPYC).", "relaxation of the sheet on the film with PET-MAD and D3, 16 runs (174 atoms): 411 to 830 s each on 4 vCPUs (AMD EPYC).", "r²SCAN+rVV10 relaxation of the stack in our DFT code, 16 runs (174 atoms): 95 to 420 s each on 16 vCPUs (AMD EPYC, Intel Xeon)."]}